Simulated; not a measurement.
{"formula": "CH2HgN5", "space_group": "P2_1/c", "property": "large polarons", "method": {"name": "r²SCAN+rVV10, by Fröhlich's model and Feynman's solution of it, from the band masses, the Born charges and the vibrations at Γ, with the response to a field in r²SCAN", "program": "dft", "known_error": "In our tests on six simple semiconductors and halides, the electrons' coupling lay within 20% of the value that follows from measurements in five (listed by Devreese, arXiv:cond-mat/0004497) and was half of it in CuCl (whose measured phonon we took from memory), and holes, edges of d or f bands and compounds of Pb, Bi or Po weren't tested."}, "notes": ["Spin–orbit coupling is left out. Where an edge is made of the levels of Hg, other than s levels, it can change that carrier's mass severalfold, and the other values change with the mass.", "Masses are in electron masses, at the polar phonons' energy from each band edge, and α is the Fröhlich coupling. The model leaves out short-range forces, which can trap a carrier whatever its α.", "Here k is in the reciprocal vectors of the cell that is given.", "The remaining notes are on the crystal's structure and ground state.", "The gap in r²SCAN+rVV10 is typically 20 to 30% too narrow, by our tests."], "caution": "Some of these results are doubtful; see the notes after them.", "structure": {"cell": {"a": 5.073, "b": 13.016, "c": 6.613, "beta": 104.12}, "sites": [["Hg", "4e", 0.0498, 0.0948, 0.031], ["C", "4e", 0.4349, 0.7218, 0.2381], ["N", "4e", 0.2422, 0.1726, 0.6271], ["N", "4e", 0.3063, 0.2265, 0.1504], ["N", "4e", 0.2864, 0.6347, 0.1874], ["N", "4e", 0.3406, 0.6828, 0.6942], ["N", "4e", 0.4519, 0.1193, 0.7199], ["H", "4e", 0.1215, 0.6406, 0.0631], ["H", "4e", 0.3904, 0.5675, 0.1956]], "relaxed_in": "r²SCAN+rVV10", "starting_structure": "a measured one from the Crystallography Open Database"}, "values": {"electron_frohlich_coupling": 3.19, "electron_polaron_binding_meV": 88, "electron_polaron_mass_m_e": 1.6, "hole_frohlich_coupling": 4.1, "hole_polaron_binding_meV": 117, "hole_polaron_mass_m_e": 4.5, "mean_longitudinal_polar_phonon_meV": 27}, "ground_state": {"method": "r²SCAN+rVV10", "program": "dft", "energy_above_hull_meV_per_atom": 256, "magnetic_order": "none"}, "notes_on_the_results": {"notes": ["ε∞ is 3.48 and ε₀ is 6.33, and 1/ε∞ − 1/ε₀, as a mean over directions, is 0.133. The longitudinal polar modes that screen most lie between 9 and 97 meV. One mean stands for them only roughly.", "Electrons, at Γ: the conductivity mass is 0.78, and α uses ⟨√m⟩² = 0.82. Summed over the polar modes, α is 3.19, and with a mean phonon of 26 meV the length √(ħ/2mω) is 13.3 Å. The polaron is bound by 88.3 meV, and its mass is 1.6. By direction and band, the masses run from about 0.53 to 1.9 or more, so one mass stands for them only roughly.", "Holes, at the zone-boundary point k = (0.5, 0, 0): the conductivity mass is 1.2, and α uses ⟨√m⟩² = 1.5. Summed over the polar modes, α is 4.10, and with a mean phonon of 27 meV the length √(ħ/2mω) is 9.8 Å. The polaron is bound by 117 meV, and its mass is 4.5. With the band's anisotropy, the coupling adds to the polaron's mass, to first order, as α = 5.26 would in a round band. By direction and band, the masses run from about 0.69 to 9.3 or more, so one mass stands for them only roughly. The band is no ellipsoid, and by a rough estimate its warping could change the polaron's mass by a tenth to a fifth.", "Each band within 0.12 eV of an edge is calculated out to 0.4 Å⁻¹ from it, and interpolated smoothly between the calculated directions. The conductivity mass is from the carriers' mean squared speed in those bands, by Boltzmann's weights. Their kT is set to two fifths of the phonons' energy, so that a parabolic band's current would be carried at that energy.", "For the coupling and the range of masses, a band is taken as a parabola in each direction, which understates α and the polaron's mass where it flattens further out. Where it doesn't reach the phonons' energy, the parabola is fitted where it comes nearest to that, and is rough. In the coupling, a split-off band counts by its Boltzmann factor at 300 K, or is left out if it's over 0.04 eV away and flat in some direction. A polaron's mass is the conductivity mass times the factor that Feynman's whole solution gives for the ellipsoid that best fits its band.", "The lowest vibration at Γ, at 21 cm⁻¹, is too near zero to tell whether the crystal would distort."]}, "run_times": {"this_property": ["r²SCAN+rVV10 finite-difference Γ-point phonons with their ground state (36 atoms, 24 k-points): 6.3 min on 16 vCPUs (Intel Xeon).", "r²SCAN DFPT permittivity and Born charges with their ground state (36 atoms, 24 k-points, further k-points of its own for the field's response): 29 s on 16 vCPUs (Intel Xeon).", "r²SCAN+rVV10 single point with band energies, 2 runs (36 atoms, 24 k-points, bands at 105 k-points): 20 to 32 s each on 16 vCPUs (Intel Xeon).", "Together these used 2.0 vCPU-hours."]}}